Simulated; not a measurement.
{"formula": "Ba2Cd2As2O", "space_group": "P6_3/mmc", "property": "relaxed structure and formation energy", "method": {"name": "r²SCAN+rVV10", "program": "dft"}, "notes": ["A learned potential took the relaxation's first steps, and DFT finished it. No distortion of lower symmetry was looked for, except any that an order of spins or orbitals brings, so the crystal may be unstable against one.", "The hull is built from a list of measured and predicted phases of these elements, in the same method. Most of those were relaxed by a learned potential and then loosely by DFT, which in a few left the potential's cell as it was.", "A label such as Ba1 counts that element's sites, in the structure's order.", "The formation energy is relative to bcc Ba, hcp Cd, grey As and O₂ molecules.", "Our list of phases has no other structure of this formula, so none was compared.", "The gap of an oxide of Zn, Cd, In or tetravalent Sn in r²SCAN+rVV10 is often half the real one."], "structure": {"cell": {"a": 4.52, "c": 20.151}, "sites": [["Ba", "2a", 0, 0, 0], ["Ba", "2b", 0, 0, 0.25], ["Cd", "4f", "1/3", "2/3", 0.1367], ["As", "4f", "1/3", "2/3", 0.6035], ["O", "2c", "1/3", "2/3", 0.25]], "relaxed_in": "r²SCAN+rVV10", "before_relaxation": {"source": "a calculated one from the Open Quantum Materials Database", "space_group": "P6_3/mmc", "cell": {"a": 4.568, "c": 20.506}, "sites": [["Ba", "2a", 0, 0, 0], ["Ba", "2b", 0, 0, 0.25], ["Cd", "4f", "1/3", "2/3", 0.1359], ["As", "4f", "1/3", "2/3", 0.6022], ["O", "2c", "1/3", "2/3", 0.25]]}}, "values": {"formation_energy_eV_per_atom": -1.389, "energy_above_hull_meV_per_atom": 0, "cohesive_energy_eV_per_atom": 3.69, "band_gap_eV": 0.73, "gap_is_direct": true, "least_direct_gap_eV": 0.73, "density_g_per_cm3": 6.2, "volume_Å3_per_atom": 25.46, "magnetic_order": "none", "dimensions_of_bonding": 3, "is_polar": false, "nearest_neighbours_Å": {"Cd–O": 2.28, "Ba–O": 2.61, "Cd–As": 2.69, "Ba–As": 3.34}, "neighbours": {"Ba1": "6 As at 3.34 Å [BaAs₆ octahedron, angles 85 to 95°]", "Ba2": "3 O at 2.61 Å [BaO₃ trigonal plane]", "Cd": "1 O at 2.28 Å and 3 As at 2.69 Å [CdOAs₃ tetrahedron, angles 104 to 114°]", "As": "3 Cd at 2.69 Å and 3 Ba at 3.34 Å", "O": "2 Cd at 2.28 Å (180° apart) and 3 Ba at 2.61 Å"}, "shortest_distances_of_other_pairs_Å": {"Ba–Cd": 3.47}, "lowest_mixture_of_other_formulas": [{"formula": "BaCd2As2", "space_group": "P-3m1", "share_of_atoms": 0.714, "formation_energy_eV_per_atom": -0.803, "structure_is_from": "the Materials Project"}, {"formula": "BaO", "space_group": "Fm-3m", "share_of_atoms": 0.286, "formation_energy_eV_per_atom": -2.831, "structure_is_from": "the Materials Project"}], "energy_above_that_mixture_meV_per_atom": -7}, "notes_on_the_results": {"notes": ["Through its 6 As, Ba1 shares edges with 6 Ba and 6 Cd, and corners with 6 Cd. Through its 3 O, Ba2 shares corners with 6 Ba (Ba–O–Ba 120°) and 6 Cd. Through its 3 As and 1 O, Cd shares edges with 3 Ba, and corners with 6 Ba and 7 Cd (Cd–As/O–Cd 114 to 180°).", "The relaxed crystal is itself among the listed phases, one from OQMD.", "No moments survive from a start with parallel spins.", "The band gap is direct, at Γ."], "on_the_method": {"known_error": "On compounds with a large volume per atom in our tests, it missed measured formation enthalpies by 0.06 eV per atom and volumes by 1.7% on average. Its competing phases and elements may have used any of our builds. Put on one zero, their energies agreed within 0.13 meV per atom in nine of ten, but about one magnetic run in fifty ended in another state."}}, "run_times": {"relaxation_and_ground_state": ["The learned potential PET-MAD, first guess at the structure, which DFT may not use (14 atoms): 13 s on 4 vCPUs (Intel Xeon).", "r²SCAN+rVV10 single point, 2 runs (14 atoms): 19 s (50 k-points, spin-polarised) and 20 s (128 k-points) on 4 vCPUs (Intel Xeon).", "r²SCAN+rVV10 relaxation (14 atoms, 98 k-points, 6 steps): 12 s on 16 vCPUs (Intel Xeon).", "r²SCAN+rVV10 single point with band energies (14 atoms, 98 k-points, bands at 52 k-points): 7 s on 16 vCPUs (AMD EPYC).", "r²SCAN+rVV10 single point with band energies (14 atoms, 98 k-points, bands at 3 k-points): 17 s on 4 vCPUs (Intel Xeon).", "Together these used 9.7 vCPU-minutes."]}}